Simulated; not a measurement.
{"formula": "LaPdAl3", "space_group": "I-4m2", "property": "optical response and colour of a metal", "method": {"name": "r²SCAN", "program": "dft", "known_error": "In our tests on 21 metals, its reflectance near 633 nm missed the measured one by 4 percentage points in the median, but by 19 to 28 in copper, TiN and AuAl₂, and in an earlier test by 38 in VN."}, "notes": ["The spectrum is that of independent particles, without local fields or spin–orbit coupling. The free electrons' damping isn't calculated, but taken as 0.1 eV. The transitions between bands are smeared by 0.1 eV, and their lifetimes, which would smooth peaks and dips, are left out.", "A reflectance is a flat surface's at normal incidence, and the colour is that of its mirror reflection in daylight. They and ε are means over polarisations. The film is free-standing and has that mean ε, and the sunlight is AM1.5G. The sphere is far smaller than the wavelength, and a value for a range is a mean over photon energy. The dip is the lowest clear local minimum from 390 to 750 nm, and its place is only rough.", "r²SCAN misplaces the f levels of La, so the transitions from or to them are unreliable.", "The lowest plasmon is taken as the first energy at which ε₁ rises through zero with an ε₂ under 2, or under 5 if that zero is sharp. The strongest peak of energy loss can lie far higher. Over 8 eV ε₁ often grazes zero, so the plasmon can be many eV wide, and another zero could have counted. Its energy hasn't been tested against measurement."], "structure": {"cell": {"a": 4.314, "c": 10.943}, "sites": [["La", "2a", 0, 0, 0], ["Pd", "2c", 0, 0.5, 0.25], ["Al", "2d", 0, 0.5, 0.75], ["Al", "4e", 0, 0, 0.3802]], "relaxed_in": "r²SCAN", "starting_structure": "a guess, made by putting other elements into another crystal's structure, and relaxing or resizing it with learned potentials"}, "values": {"unscreened_plasma_energy_of_free_electrons_eV": 4.61, "least_unscreened_plasma_energy_over_polarisations_eV": 4.49, "polarisation_of_plasmon_and_onset": "none, as they are those of the mean ε", "lowest_plasmon_eV": 13.36, "interband_onset_eV": null, "reflectance_percent": {"450 nm": 56, "550 nm": 49, "633 nm": 49, "650 nm": 49}, "permittivity_at_633_nm": {"ε1": 2.5, "ε2": 17}, "dip_in_reflectance": {"wavelength_nm": 680, "reflectance_percent": 48}, "interband_ε2": {"0.5 eV": 53, "0.75 eV": 41, "1 eV": 21, "1.25 eV": 18, "1.5 eV": 17, "2 eV": 17, "3 eV": 10, "5 eV": 9.0}, "colour_CIELAB": {"L*": 76, "a*": 0, "b*": -5, "C*": 5}, "sunlight_absorbed_by_an_opaque_piece_percent": 43, "daylight_through_a_10_nm_film_percent": 25, "width_of_hyperbolic_range_eV": 0.0, "absorption_of_a_small_sphere_in_water_um2_per_um3": {"400 to 700 nm": 17, "700 to 1350 nm": 7.5}, "mean_interband_ε2_from_800_to_2500_nm": 28}, "ground_state": {"method": "r²SCAN", "program": "dft", "energy_above_hull_meV_per_atom": 75, "magnetic_order": "none"}, "notes_on_the_results": {"notes": ["The free electrons' plasma energy is 4.61 eV (4.5 across c and 4.8 along c). The mean ε₁ first rises through zero at 1.67 eV, but with an ε₂ of 16 that is too damped to count as a plasmon. The lowest zero that is sharp, or has little loss, is the plasmon at 13.36 eV.", "Up to 8 eV, the mean ε₂ of the transitions between bands has local peaks of 54 at 0.5 eV and 11 at 3.9 eV. It is already over 1 at 0.3 eV, the lowest energy that is looked at, so no onset is given. A clear window, in which it stays under 1 just above the plasmon, is looked for only where the plasmon lies under 5 eV.", "At 633 nm, depending on the polarisation, it reflects 50% across c and 47% along c, a contrast of 3 points.", "Between 0.5 and 5 eV, a small sphere of it in water absorbs with its most prominent peak at 3.28 eV, where its cross-section for each volume is 37 μm² per μm³ and ε is −2.0 + 8.5i for the polarisation that absorbs most. By 5 eV that cross-section has risen further, to 58. The sphere's plasmon needs ε₁ near −3.5 and a small ε₂.", "From 3.14 eV to 3.52 eV, ε₁ is negative for one polarisation and positive for another, and that is the widest of several such stretches. But to count as hyperbolic it has to be larger in size than ε₂ in both, and no such range is 0.05 eV wide. Within that stretch it comes nearest at 3.32 eV, where ε is −1.6 + 8.4i across c and 1.6 + 8.6i along c.", "The remaining notes are on the crystal's structure and ground state.", "The crystal lies 75 meV per atom above another structure of this formula, one from Alexandria in space group I4mm."]}, "run_times": {"this_property": ["r²SCAN single point with independent-particle optics (5 atoms, 576 k-points, 67 bands, k·p interpolation between the k-points): 48 s on 4 vCPUs (Intel Xeon)."]}}